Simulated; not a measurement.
{"formula": "HfSn", "space_group": "P2_13", "property": "phonon-limited electrical resistivity", "method": {"name": "An attempt at harmonic phonons and their coupling to the electrons by linear response in r²SCAN, without spin–orbit coupling, and then at the Boltzmann equation, whose result our own script scales to the converged plasma energy", "program": "dft", "known_error": "In our tests, several metals that have been made had an imaginary phonon in PBEsol, and of the 48 that didn't, three had one in r²SCAN."}, "notes": ["The DFT code relaxed the crystal again in r²SCAN, where its volume is the same. Linear response gave its harmonic phonons and their coupling to the electrons, on a mesh that stands for a supercell 17 Å wide. The electrons' smearing of 0.4 eV, with which the phonons were calculated, can hide a weak charge-density wave. For the sums over the Fermi surface, the phonons and their coupling were interpolated onto a much denser mesh."], "caution": "Some of these results are doubtful; see the notes after them.", "values": {"resistivity_300K_microohm_cm": null}, "structure": {"cell": {"a": 5.643}, "sites": [["Hf", "4a", 0.107, 0.107, 0.107], ["Sn", "4a", 0.4066, 0.4066, 0.4066]], "relaxed_in": "r²SCAN", "starting_structure": "a measured one from the Crystallography Open Database"}, "ground_state": {"method": "r²SCAN", "program": "dft", "energy_above_hull_meV_per_atom": 98, "magnetic_order": "none"}, "notes_on_the_results": {"notes": ["No value is given. Its phonons are real at the calculated wavevectors but come out imaginary between them, as they do in a crystal that is nearly unstable, or on a mesh that is too coarse. There were 2 runs, in which the phonons' mesh, the k-points and the Fermi surface's mesh stood for supercells of the following widths. At 11, 34 and 90 Å, some phonons came out imaginary between the calculated wavevectors. At 17, 34 and 102 Å, some phonons came out imaginary between the calculated wavevectors, and λ was 1.44. No larger mesh was tried, by our limits on a calculation's memory and time.", "The run's numbers follow all the same. They may be far off.", "By the Boltzmann equation, phonons give a perfect crystal 139 μΩ cm at 300 K.", "Carriers, in r²SCAN: a plasma energy of 3.32 eV, 0.96 states per eV per atom at the Fermi level, and a root mean square speed of 0.31 × 10⁶ m/s. The density of states is averaged over much less than 0.1 eV, and a mean over that range differs from it.", "Scattering: λ = 1.44, and λ_tr = 1.40 with each collision counted by how much it turns the current. Half of λ_tr comes from phonons under 7.7 meV. The lifetime, by Drude's formula, is 3.19 fs.", "In μΩ cm, the resistivity is 1207 λ_tr over the square of the plasma energy in eV, times 0.99 for how fully 300 K excites the phonons, and times 0.92 for the rest: the current favours the states that scatter least, and the bands change within kT of the Fermi level. With only the temperature and the phonons' excitation changed, as in Ziman's formula, it rises by 0.341% per K at 300 K, and falls to 30.9 μΩ cm at 77 K, where that formula errs high. Half of the resistivity at 77 K comes from phonons under 7.0 meV.", "The mean free path, weighted by the current, is 1.25 nm. That is so short that a real crystal's resistivity would begin to saturate, below this value. A square wire 8 nm wide along an edge of the cubic cell would have 156 μΩ cm, if its walls scatter every electron diffusely. Wires in other directions may differ: in our two tests on cubic metals, they gave up to 7% more in NiAl, and about twice as much in ReO₃.", "By Drude's formula, the resistivity is scaled from the plasma energy on the Fermi surface's mesh to the converged one. The mean free path isn't scaled, and its change with the mesh isn't given. With an eighth of the points on the mesh for the Fermi surface, the resistivity comes out 2% higher, and the wire's differs by 1%. The full mesh's density of states is within 3% of the converged one. These numbers are from the run at 17, 34 and 102 Å. The usual correction of the interpolated phonons, from a finer mesh of k-points, couldn't be had, so they are interpolated plainly, which can put λ a fifth or more off.", "Its λ is over 1.3, and one so large is often overstated. In our test, three compounds with one got about two to four times the λ that measurements give. The resistivity rises with λ. Spin fluctuations are left out, and if they are strong here they would add to the resistivity."]}, "run_times": {"this_property": ["r²SCAN single point, 2 runs (8 atoms): 6 s (54 k-points) and 15 s (500 k-points) on 4 vCPUs (AMD EPYC).", "r²SCAN relaxation (8 atoms, 250 k-points, 3 steps): 14 s on 4 vCPUs (AMD EPYC).", "r²SCAN DFPT electron–phonon coupling with its ground state, Boltzmann resistivity and Eliashberg equations, completed despite an imaginary phonon (8 atoms, 6×6×6 k-mesh, 2×2×2 q-mesh, 16×16×16 fine k- and q-mesh): 21 min on 60 vCPUs (Intel Xeon).", "r²SCAN DFPT electron–phonon coupling with its ground state, Boltzmann resistivity and Eliashberg equations (8 atoms, 6×6×6 k-mesh, 3×3×3 q-mesh, 18×18×18 fine k- and q-mesh): 11 min on 60 vCPUs (Intel Xeon).", "Together these used 32 vCPU-hours."]}}